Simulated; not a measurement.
{"formula": "K2(H6TeO6)(NO3)2·2H2O", "space_group": "P2_1/c", "property": "relaxed structure and formation energy", "method": {"name": "r²SCAN", "program": "dft", "known_error": "On oxides and halides in our tests, it missed measured formation enthalpies by 0.07 eV per atom and volumes by 1% on average. Its competing phases and elements may have used any of our builds. Put on one zero, their energies agreed within 0.13 meV per atom in nine of ten, but about one magnetic run in fifty ended in another state."}, "notes": ["The values with spin–orbit coupling rest on a further run, with no atom moved. All the others leave it out.", "The hull is built from a list of measured and predicted phases of these elements, in the same method. Most of those were relaxed by a learned potential and then loosely by DFT, which in a few left the potential's cell as it was.", "The formation energy leaves out zero-point energy, which matters with so much hydrogen.", "A label such as H1 counts that element's sites, in the structure's order.", "Our list of phases has no other structure of this formula, so none was compared.", "The gap in r²SCAN is typically 20 to 30% too narrow, by our tests."], "structure": {"cell": {"a": 6.935, "b": 7.103, "c": 13.161, "beta": 100.87}, "sites": [["K", "4e", 0.492, 0.0189, 0.1607], ["N", "4e", 0.3401, 0.0143, 0.3816], ["H", "4e", 0.0184, 0.0625, 0.8161], ["H", "4e", 0.1202, 0.0896, 0.6638], ["H", "4e", 0.0939, 0.6253, 0.1813], ["H", "4e", 0.1773, 0.1921, 0.5097], ["H", "4e", 0.2382, 0.7387, 0.4673], ["Te", "2a", 0, 0, 0], ["O", "4e", 0.0575, 0.6178, 0.6342], ["O", "4e", 0.1304, 0.5069, 0.217], ["O", "4e", 0.1422, 0.219, 0.0612], ["O", "4e", 0.2438, 0.6, 0.474], ["O", "4e", 0.2547, 0.5152, 0.9576], ["O", "4e", 0.3514, 0.177, 0.349], ["O", "4e", 0.409, 0.6213, 0.8408]], "relaxed_in": "r²SCAN", "before_relaxation": {"source": "a measured one from the Crystallography Open Database", "space_group": "P2_1/c", "cell": {"a": 6.939, "b": 7.16, "c": 13.34, "beta": 100.14}, "sites": [["K", "4e", 0.4911, 0.0194, 0.1592], ["N", "4e", 0.3419, 0.0139, 0.3806], ["H", "4e", 0.017, 0.075, 0.811], ["H", "4e", 0.131, 0.094, 0.669], ["H", "4e", 0.133, 0.605, 0.188], ["H", "4e", 0.194, 0.198, 0.509], ["H", "4e", 0.24, 0.706, 0.473], ["Te", "2a", 0, 0, 0], ["O", "4e", 0.0551, 0.6151, 0.6315], ["O", "4e", 0.1356, 0.508, 0.2173], ["O", "4e", 0.1415, 0.2156, 0.0582], ["O", "4e", 0.2417, 0.5997, 0.474], ["O", "4e", 0.2555, 0.5143, 0.9558], ["O", "4e", 0.3579, 0.174, 0.3492], ["O", "4e", 0.4031, 0.6207, 0.838]]}}, "values": {"formation_energy_eV_per_atom": -1.044, "energy_above_hull_meV_per_atom": 0, "cohesive_energy_eV_per_atom": 3.69, "band_gap_eV": 3.94, "gap_is_direct": false, "least_direct_gap_eV": 3.95, "density_g_per_cm3": 2.44, "volume_Å3_per_atom": 10.98, "magnetic_order": "none", "formation_energy_with_spin_orbit_eV_per_atom": -1.041, "band_gap_with_spin_orbit_eV": 3.95, "least_direct_gap_with_spin_orbit_eV": 3.96, "dimensions_of_bonding": 3, "is_polar": false, "nearest_neighbours_Å": {"H–O": 0.97, "N–O": 1.24, "Te–O": 1.92, "K–O": 2.65}, "neighbours": {"K": "9 O at 2.65 to 3.12 Å", "N": "3 O (2 at 1.24 and 1 at 1.27 Å)", "H1": "1 O at 0.99 Å, facing 1 O at 1.71 Å (O–H···O 171°)", "H2, H3, H4 and H5": "1 O at 0.97 to 0.99 Å, facing 1 O at 1.75 to 1.94 Å (O–H···O 160 to 174°)", "Te": "6 O (2 at 1.92 and 4 at 1.93 Å) [TeO₆ octahedron]", "O1 and O3": "1 H at 0.99 Å, 1 Te at 1.93 Å and 1 K at 2.90 to 3.12 Å", "O2": "2 H at 0.97 Å (106° apart) and 1 K at 2.80 Å", "O4": "1 H at 0.99 Å, 1 Te at 1.92 Å and 2 K at 2.84 and 2.85 Å", "O5": "1 N at 1.27 Å", "O6": "1 N at 1.24 Å and 2 K at 2.67 and 3.04 Å", "O7": "1 N at 1.24 Å and 2 K at 2.65 and 2.73 Å"}, "shortest_distances_of_other_pairs_Å": {"K–N": 3.27}, "lowest_mixture_of_other_formulas": [{"formula": "H6TeO6", "space_group": "P2_1/c", "share_of_atoms": 0.448, "formation_energy_eV_per_atom": -1.032, "structure_is_from": "the Materials Project"}, {"formula": "KNO3", "space_group": "Pnma", "share_of_atoms": 0.345, "formation_energy_eV_per_atom": -1.059, "structure_is_from": "the Materials Project"}, {"formula": "H2O", "space_group": "Cmc2_1", "share_of_atoms": 0.207, "formation_energy_eV_per_atom": -1.045, "structure_is_from": "the Materials Project"}], "energy_above_that_mixture_meV_per_atom": 0}, "measured": ["Measured at an unlisted temperature: a = 6.939 Å, b = 7.160 Å, c = 13.340 Å and β = 100.14° (Averbuch-Pouchot, Zeitschrift für Kristallographie 167, 247, 1984; COD 1008270). The relaxed volume is 2.4% smaller. In the measured cell, the relaxed fractional coordinates put every atom but H within 0.06 Å of its measured place, and every H within 0.31 Å. A measured place of H is often rough, above all where it was found with X-rays, which hardly see H and put it too near the atom that it is bonded to.", "Measured: volume 11.25 Å³/atom (diffraction)."], "notes_on_the_results": {"notes": ["DFT reaches this structure both by itself and after a learned potential has taken the relaxation's first steps. No distortion of lower symmetry was looked for, except any that an order of spins or orbitals brings, so the crystal may be unstable against one.", "The formation energy is relative to bcc K, N₂ molecules, H₂ molecules, trigonal Te and O₂ molecules.", "The relaxed crystal is itself among the listed phases, one from the Materials Project, and the Materials Project or the COD lists a sample in its space group.", "No moments survive from a start with parallel spins.", "The band gap is indirect, from a point near k = (0, 0.3, 0) to Γ. At their nearest, the two edges' k-points lie 0.27 Å⁻¹ apart. The least direct gap lies at Γ. Here k is in the reciprocal axes of the conventional cell."]}, "run_times": {"relaxation_and_ground_state": ["The learned potential PET-MAD, first guess at the structure, which DFT may not use (58 atoms): 17 s on 4 vCPUs (Intel Xeon).", "r²SCAN single point, 3 runs (58 atoms): from 12 s (18 k-points, spin-polarised) to 18 s (72 k-points) on 16 vCPUs (AMD EPYC), summing to 45 s.", "r²SCAN single point (58 atoms, 12 k-points): 19 s on 4 vCPUs (AMD EPYC).", "r²SCAN relaxation, 2 runs (58 atoms): 19 s (12 k-points, 9 steps) and 20 s (18 k-points, 7 steps) on 16 vCPUs (AMD EPYC).", "r²SCAN single point with band energies, 2 runs (58 atoms, 18 k-points): 23 s (bands at 45 k-points) and 26 s (bands at 67 k-points) on 16 vCPUs (AMD EPYC).", "r²SCAN+SOC single point with band energies (58 atoms, 12 k-points, bands at 13 k-points): 31 s on 16 vCPUs (AMD EPYC).", "Together these used 46 vCPU-minutes."]}}